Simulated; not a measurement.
{"formula": "VNi12Ge3", "space_group": "P4/mmm", "property": "relaxed structure and formation energy", "method": {"name": "r²SCAN", "program": "dft", "known_error": "On alloys and other crystals with few anions or none in our tests, it missed measured formation enthalpies by 0.05 eV per atom and volumes by 1.5% on average. Its competing phases and elements may have used any of our builds. Put on one zero, their energies agreed within 0.13 meV per atom in nine of ten, but about one magnetic run in fifty ended in another state."}, "notes": ["A learned potential took the relaxation's first steps, and DFT finished it. No distortion of lower symmetry was looked for, except any that an order of spins or orbitals brings, so the crystal may be unstable against one.", "The hull is built from a list of measured and predicted phases of these elements, in the same method. Most of those were relaxed by a learned potential and then loosely by DFT, which in a few left the potential's cell as it was.", "In our tests the cohesive energies of 22 transition metals missed by 0.4 eV per atom on average, and a compound carries its elements' errors in proportion.", "The states at the Fermi level are averaged over about 0.1 eV.", "A label such as Ni1 counts that element's sites, in the structure's order.", "The formation energy is relative to bcc V, ferromagnetic fcc Ni and diamond Ge.", "Our list of phases has no other structure of this formula, so none was compared."], "structure": {"cell": {"a": 3.53, "c": 14.098}, "sites": [["V", "1a", 0, 0, 0], ["Ni", "1c", 0.5, 0.5, 0], ["Ni", "1d", 0.5, 0.5, 0.5], ["Ni", "2h", 0.5, 0.5, 0.2482], ["Ni", "4i", 0, 0.5, 0.1217], ["Ni", "4i", 0, 0.5, 0.3743], ["Ge", "1b", 0, 0, 0.5], ["Ge", "2g", 0, 0, 0.2513]], "relaxed_in": "r²SCAN", "before_relaxation": {"source": "a calculated one from the Alexandria database", "space_group": "P4/mmm", "cell": {"a": 3.573, "c": 14.27}, "sites": [["V", "1a", 0, 0, 0], ["Ni", "1c", 0.5, 0.5, 0], ["Ni", "1d", 0.5, 0.5, 0.5], ["Ni", "2h", 0.5, 0.5, 0.248], ["Ni", "4i", 0, 0.5, 0.1214], ["Ni", "4i", 0, 0.5, 0.3744], ["Ge", "1b", 0, 0, 0.5], ["Ge", "2g", 0, 0, 0.2516]]}}, "values": {"formation_energy_eV_per_atom": -0.238, "energy_above_hull_meV_per_atom": 1, "cohesive_energy_eV_per_atom": 4.75, "band_gap_eV": 0.0, "states_at_fermi_level_per_eV_per_atom": 0.29, "unenhanced_sommerfeld_coefficient_mJ_per_K2_per_mol_of_atoms": 0.68, "density_g_per_cm3": 9.2, "volume_Å3_per_atom": 10.98, "magnetic_order": "none", "dimensions_of_bonding": 3, "is_polar": false, "nearest_neighbours_Å": {"Ni–Ni": 2.46, "V–Ni": 2.46, "Ni–Ge": 2.47}, "neighbours": {"V": "12 Ni (8 at 2.46 and 4 at 2.50 Å) [cuboctahedron]", "Ni1": "8 Ni at 2.46 Å and 4 V at 2.50 Å [cuboctahedron]", "Ni2, Ni3 and Ni5": "4 Ge at 2.47 to 2.50 Å and 8 Ni at 2.50 to 2.51 Å [cuboctahedron]", "Ni4": "2 V at 2.46 Å, 8 Ni (2 at 2.46, 4 at 2.50 and 2 at 2.51 Å) and 2 Ge at 2.54 Å [cuboctahedron]", "Ge1 and Ge2": "12 Ni at 2.47 to 2.54 Å [cuboctahedron]"}, "shortest_distances_of_other_pairs_Å": {"Ge–Ge": 3.51, "V–V": 3.53, "V–Ge": 3.54}, "lowest_mixture_of_other_formulas": [{"formula": "Ni3Ge", "space_group": "Pm-3m", "share_of_atoms": 0.75, "formation_energy_eV_per_atom": -0.244, "structure_is_from": "the Materials Project"}, {"formula": "VNi3", "space_group": "I4/mmm", "share_of_atoms": 0.25, "formation_energy_eV_per_atom": -0.223, "structure_is_from": "the Materials Project"}], "energy_above_that_mixture_meV_per_atom": 1}, "notes_on_the_results": {"notes": ["The relaxed crystal is itself among the listed phases, one from Alexandria.", "No lower state came from starting with parallel or opposed spins."]}, "run_times": {"relaxation_and_ground_state": ["The learned potential PET-OMat, first guess at the structure, which DFT may not use (16 atoms): 9 s on 4 vCPUs (AMD EPYC).", "r²SCAN single point, 4 runs: from 30 s (16 atoms, 1,176 k-points) to 2.0 min (32 atoms, 128 k-points, spin-polarised, light settings) on 4 vCPUs, summing to 3.9 min.", "r²SCAN relaxation (16 atoms, 256 k-points, 6 steps): 24 s on 4 vCPUs (AMD EPYC 9R45).", "r²SCAN single point, 5 runs (16 atoms, light settings): from 21 s (196 k-points) to 42 s (196 k-points, spin-polarised) on 4 vCPUs (Intel Xeon), summing to 2.7 min.", "r²SCAN single point, 3 runs (32 atoms, spin-polarised, light settings): from 18 s (98 k-points) to 41 s (100 k-points) on 16 vCPUs, summing to 87 s.", "r²SCAN single point with band energies (16 atoms, 256 k-points, bands at 141 k-points): 54 s on 4 vCPUs (Intel Xeon Platinum 8488C).", "Together these used 56 vCPU-minutes."]}}